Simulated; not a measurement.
{"formula": "La2HAsO", "space_group": "I-4m2", "property": "effective masses", "method": {"name": "r²SCAN without spin–orbit coupling or phonons, as the bare bands' conductivity masses, averaged over each edge's carriers at 300 K", "program": "The DFT code and BoltzTraP2 26.3.1", "known_error": "In our tests against HSE06 with spin–orbit coupling, r²SCAN's mean masses were 8% off for the electrons of 12 semiconductors and 13% off for the holes of nine, which were mostly too light."}, "notes": ["A carrier's mass is the harmonic mean over directions.", "The distance to the next band is the least at one k-point, among the states within 0.1 eV of the edge.", "Coordinates of k are in the reciprocal axes of the conventional cell."], "caution": "The crystal's structure or ground state is in some doubt; see the notes after the results.", "values": {"electron_mass_mₑ": 0.57, "electron_masses_by_direction_mₑ": {"in the ab plane": 0.62, "along c": 0.49}, "electron_density_of_states_mass_mₑ": 0.54, "effective_density_of_conduction_states_at_300_K_per_cm3": 1e+19, "conduction_bottom_at": "zone-boundary point k = (0, 0, 1)", "distance_to_the_next_conduction_band_eV": 1.31, "hole_mass_mₑ": 0.77, "hole_masses_by_direction_mₑ": {"in the ab plane": 0.53, "along c": 7.6}, "hole_density_of_states_mass_mₑ": 2.6, "effective_density_of_valence_states_at_300_K_per_cm3": 1e+20, "valence_top_at": "zone-boundary point k = (0, 0, 1)", "distance_to_the_next_valence_band_eV": 0.0}, "structure": {"cell": {"a": 3.912, "c": 12.716}, "sites": [["La", "4e", 0, 0, 0.3603], ["H", "2c", 0, 0.5, 0.25], ["As", "2a", 0, 0, 0], ["O", "2d", 0, 0.5, 0.75]], "relaxed_in": "r²SCAN", "starting_structure": "a calculated one from the Alexandria database"}, "ground_state": {"method": "r²SCAN", "program": "dft", "energy_above_hull_meV_per_atom": 52, "magnetic_order": "none"}, "notes_on_the_results": {"notes": ["Two bands meet at the valence top, to within 5 meV.", "The remaining notes are on the crystal's structure and ground state.", "In r²SCAN, a gap as narrow as this crystal's is often half the real one, or less."]}, "run_times": {"this_property": ["r²SCAN single point with band energies, 7 runs (5 atoms, 243 k-points): from 8 s (bands at 1 k-point) to 37 s (bands at 320 k-points) on 4 vCPUs (Intel Xeon), summing to 2.5 min.", "BoltzTraP2, band interpolation and Boltzmann transport (5 atoms, 3 bands, 691 irreducible k-points): 28 s on 4 vCPUs (AMD EPYC).", "Together these used 12 vCPU-minutes."]}}